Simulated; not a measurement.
{"material": "amorphous Si₃₉La₃₁Zr₃₀ oxide", "nominal_atomic_percent": {"La": 10.9, "O": 64.85, "Si": 13.71, "Zr": 10.54}, "how_its_cells_were_made": "The learned potential PET-MAD-S 1.6 cooled 6 melts of about 100 atoms (starting temperature 3800 to 4400 K) at 84 to 97 K/ps, with its pressure corrected to DFT's, to 45% of their starting temperature, and then to 300 K in a few ps. VASP, in r²SCAN+rVV10 without spin, then relaxed each glass's atoms and volume at 0 K. Springs kept the hot anions from pairing. So fast a quench leaves more disorder than a real glass has, and the composition may really crystallise or unmix.", "cell": "Number 4 of 6. One cell's values scatter about the glass's.", "atoms_in_the_cell": {"La": 12, "O": 66, "Si": 14, "Zr": 10}, "structure": {"method": "A learned potential's quench, last relaxed in r²SCAN+rVV10 by our DFT code.", "cubic_cell_side_angstrom": 11.317, "positions_angstrom": {"La": [[4.46, 11.1, 8.89], [8.2, 7.18, 5.68], [5.07, 10.06, 5.36], [4.58, 3.45, 2.85], [5.16, 10.12, 1.03], [0.48, 3.24, 5.59], [2.82, 6.93, 1.81], [10.8, 1.73, 1.23], [3.98, 5.78, 5.81], [1.11, 9.61, 10.99], [8.85, 5.45, 1.94], [0.02, 1.01, 8.89]], "O": [[1.07, 9.76, 5.98], [6.96, 4.24, 5.44], [6.27, 9.44, 7.67], [1.85, 7.07, 6.06], [4.93, 9.08, 10.2], [5.84, 6.5, 7.21], [7.04, 1.98, 10.87], [5.8, 4.43, 9.94], [5.03, 4.01, 7.38], [4.15, 0.45, 10.96], [6.87, 6.91, 9.57], [11.11, 5.38, 6.61], [1.05, 2.99, 0.4], [3.87, 9.0, 7.11], [4.72, 5.78, 3.4], [1.45, 1.9, 7.26], [8.57, 5.71, 7.59], [11.15, 7.59, 8.32], [9.19, 5.36, 4.44], [7.43, 2.97, 7.78], [2.72, 10.01, 1.38], [0.29, 3.14, 3.2], [3.12, 7.08, 8.63], [9.28, 5.88, 10.2], [10.44, 10.17, 0.87], [7.17, 0.2, 9.02], [6.64, 0.54, 6.2], [2.85, 1.31, 2.11], [9.33, 3.14, 5.98], [7.28, 6.86, 3.29], [6.26, 1.87, 3.98], [9.13, 9.05, 7.23], [8.58, 3.05, 3.61], [9.1, 3.39, 0.73], [10.71, 7.56, 5.12], [6.72, 3.88, 1.62], [11.15, 5.54, 1.93], [1.84, 7.35, 10.98], [2.22, 10.1, 8.91], [9.59, 9.43, 3.37], [4.35, 1.31, 7.05], [10.88, 10.09, 8.95], [1.48, 8.12, 3.2], [4.23, 3.28, 0.54], [1.09, 5.36, 9.31], [2.29, 4.37, 6.55], [3.92, 10.73, 3.52], [1.11, 11.0, 3.29], [7.54, 10.65, 0.06], [9.44, 0.99, 10.44], [8.21, 7.52, 0.61], [7.25, 10.02, 2.63], [4.18, 3.19, 5.12], [7.82, 1.43, 1.84], [9.29, 1.01, 7.43], [5.03, 7.94, 2.05], [10.13, 3.32, 8.41], [8.62, 0.47, 4.11], [5.37, 7.84, 4.75], [9.06, 8.49, 9.79], [0.89, 5.35, 4.34], [3.47, 5.45, 10.64], [7.63, 9.61, 5.25], [1.15, 0.61, 10.9], [2.39, 4.7, 2.4], [3.41, 3.0, 9.55]], "Si": [[7.87, 0.64, 10.41], [8.29, 7.14, 10.32], [0.46, 6.41, 5.53], [7.6, 2.78, 0.85], [10.07, 8.79, 8.52], [8.46, 4.04, 4.91], [8.25, 10.2, 3.89], [7.75, 1.67, 3.43], [4.34, 4.07, 10.46], [5.69, 7.13, 3.31], [2.59, 11.08, 2.64], [0.82, 4.63, 2.8], [2.31, 6.29, 9.84], [8.97, 2.61, 7.5]], "Zr": [[5.21, 7.98, 8.58], [2.67, 1.89, 0.16], [7.84, 10.73, 7.27], [5.83, 2.46, 6.05], [0.33, 9.27, 4.18], [6.72, 4.98, 8.22], [8.72, 9.46, 1.17], [10.52, 5.42, 8.58], [1.89, 8.74, 7.46], [3.18, 2.92, 7.49]]}}, "density": {"method": "The volume that VASP's r²SCAN+rVV10 gave after the learned potential's quench.", "known_error": "It was 4% from the measured density (root mean square) in 45 oxide glasses and dense films.", "g_per_cm3": 4.62}, "thermal_conductivity": {"method": "Calculated by the harmonic theory of Allen and Feldman, in r²SCAN+rVV10 without spin, by our plane-wave PAW DFT code. That relaxed the cell's atoms again at its volume, to 0.003 eV/Å, and found its force constants by perturbation theory, at 500 eV and Γ. They were interpolated to 4×4×4 wavevectors, with the long-ranged forces of the Born charges. A mode's diffusivity sums its couplings to the others by the heat flux, and we gave that sum's delta function a Gaussian's standard deviation of 1.1 meV, which is four spacings of the lower half of the modes. The modes have Bose–Einstein statistics, and the structure is frozen at every temperature. Anharmonicity, the long free paths of sound waves, any electrons' heat and a film's interfaces are left out.", "known_error": "It usually reads low, and it failed its check on films. For about 55 bulk oxide glasses at room temperature, it gave a median 0.8 of the measured value, and 0.65 to 1.1 for eight in ten. About a quarter of those were measured as diffusivities, which we multiplied by our own heat capacities. For 19 oxide and nitride films the median was 0.8 too, but that range was 0.5 to 1.6, and it predicted the changes between one laboratory's films no better than assuming none. In–Zn and In–Ga–Zn oxides read 0.45 to 0.75, and no oxide of Hf or Zr could be checked. Other temperatures are nearly unchecked, and the cold values can be much lower still, as Si₃N₄'s was at 100 K.", "at_300_k_w_per_m_k": 0.654, "along_x_y_and_z_at_300_k_w_per_m_k": [0.622, 0.663, 0.675], "by_temperature_w_per_m_k": {"100 K": 0.352, "150 K": 0.47, "200 K": 0.552, "250 K": 0.611, "300 K": 0.654, "400 K": 0.709, "500 K": 0.742, "600 K": 0.763}}, "dielectric_response": {"method": "Perturbation theory in r²SCAN+rVV10 by our DFT code, on a shifted 2×2×2 mesh, with the ions' part from the harmonic modes at Γ. One soft mode can dominate that part in a cell.", "known_error": "These weren't themselves checked against measurements. In 356 oxide cells both constants were a median 2% above those of a method in VASP, whose static constant erred by about 25% against measured oxides. That one was 1.6 to 1.8 times too high for five of nine films with much La or Zr, and only 0.4 to 0.6 of the four highest measured constants, those of Nb₂O₅, SrTa₂O₆, LaLuO₃ and a bismuth borate.", "electronic_dielectric_constant": 3.5, "static_dielectric_constant": 15.0, "mean_born_charges_e": {"La": 4.1, "O": -2.17, "Si": 3.31, "Zr": 4.79}}, "run_times": ["r²SCAN+rVV10 relaxation, perturbation theory with a field and Allen–Feldman sums in our DFT code (102 atoms): 594 s on 16 vCPUs (AMD EPYC)."]}